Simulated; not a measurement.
{"fragment": "N", "formula": "N", "covered_by": "Si*, 12 in the cell, or 7.9 a nm²", "face": "TaSi₂(10-12)", "about": "Part of a network of reactions for the thermal atomic layer deposition of TaSi2 on itself. The slab was cut from the crystal at rev-vdW-DF2's lattice (a = 4.800, c = 6.586 Å), and is 7.6 Å thick, with its lowest 52% of atoms held and Si outermost. In rev-vdW-DF2 it had the lowest surface energy of 24 endings of 6 low-index faces that aren't polar, each in its smallest cell, at chemical potentials midway between those of the film's equilibria with its two neighbouring solids. In rev-vdW-DF2's tests of this slab with Cl, CO and an adatom, a finer k-mesh than the energies' moved an energy of adsorption by up to 0.009 eV (0.6%), a wider cell (where the site was the same) by 0.01 eV (0.7%), and more held layers by 0.06 eV (3.8%), where the percentages are of those energies' mean size.", "method": "Plane-wave PAW DFT in our DFT code. rev-vdW-DF2 made the structures and vibrations, from starts that learned potentials proposed, and r²SCAN+rVV10, optB88-vdW and RPBE are single points on those structures. optB88-vdW is close kin to rev-vdW-DF2, so their agreement shows little. RPBE has no dispersion, so it binds large fragments too weakly, to the slab and to each other. A star marks what is adsorbed. Energies are electronic, with no zero-point energy unless they say so. PET-MAD ran with D3 dispersion. The slab is Ta27Si60, with its lowest 45 atoms held, in a cell of 1.53 nm² by 22.5 Å, with a dipole correction. Its k-mesh is 2×2 shifted for structures and 3×3 shifted for energies, which are extrapolated from a Gaussian smearing of 0.2 eV. Each energy had a search for lower electronic states. rev-vdW-DF2's also tested for a magnet, and the other methods have spin only where it found one. In a bond or a structure the slab's atoms are marked (s) and the layer's (l), and z is from the slab's highest atom under the layer alone. Atoms count as bonded within 1.22 times the sum of their covalent radii plus 0.1 Å, and hollows of different stacking aren't told apart. Wavenumbers are with the slab held still, so by the reduced mass the stretch of a bond to one of its atoms is too low, by up to about half where that atom is much the lighter. The layer is held still too, so the stretch of a heavy atom's bond to one of its light atoms can be several times too low. The layer serves as the surface. Its atoms stay near their places in the lowest arrangement found in which all touch the slab, and none of the slab's moves by over about 1.8 Å. Each energy is taken against that layer alone. Whatever the equation names is added to the whole layer. Whether such a layer would form, or last at a process's temperature, isn't tested here.", "the_layer_alone_in_rev-vdW-DF2": {"copies_by_their_bonds": {"Si to 2 Si and 2 Ta": 6, "Si to 2 Si and 1 Ta": 3, "Si to 3 Si and 1 Ta": 3}, "contacts_of_bonding_length_between_copies": {"Si–Si": 12}}, "known_errors": ["Against 9 binding energies of H, O and small molecules on Ru, Rh and Ir, derived from measurements, the mean absolute error was 0.33 eV (29% of the mean size) in rev-vdW-DF2, 0.49 (43%) in r²SCAN+rVV10, 0.33 (29%) in optB88-vdW and 0.29 (25%) in RPBE. In rev-vdW-DF2, all of them were too strong. RPBE's error is mostly that of NH₃ and two alkanes, which it binds too weakly or not at all. In rev-vdW-DF2, 7 differences between them of over 0.2 eV (0.61 on average) were 25% off, and 100% had the right sign. So rev-vdW-DF2 missed our pass mark (0.2 eV and 25%, with differences under 50% off and 85% right in sign). Trends between faces are barely tested. No measured case had a halogen, a precursor or a large ligand, or was on Mo or a compound.", "That check is of clean faces. Among spectators only two values were checked, water's binding among O on Ru and CO's barrier to burning among O on Rh (with 0.44 of a layer, against the measured 0.5), and the mean absolute error was 0.18 eV (20% of the mean size) in rev-vdW-DF2, 0.33 (37%) in r²SCAN+rVV10, 0.18 (21%) in optB88-vdW and 0.27 (30%) in RPBE. These are too few for a pass.", "A lower arrangement may exist. A fragment that is no step's reactant has seldom had such a start.", "Of 161 random states and tops on covered faces, a search twice as long from another seed found one lower by over 0.1 eV for 29 (18%), by 1.12 eV at most, and only a higher one for 25. It found one for 1 of the 2 that had none.", "In 14 random cases with no spin in the narrower cells, VASP's r²SCAN+rVV10 gave the saddles' heights over their two ends within 0.008 eV of this program's on average (1.0% of their mean size), and 0.04 eV at worst."], "search": "The learned potential PET-MAD relaxed 32 starts. Another learned potential relaxed the lowest again, with more starts. DFT relaxed 4 of the proposed structures.", "reaction": "NH3(g) → N* + 1.5 H2(g)", "its_energy_eV": {"covered": {"rev-vdW-DF2": -0.17, "r²SCAN+rVV10": -0.2, "optB88-vdW": -0.32, "RPBE": 0.28, "range": "0.60 eV, 247% of their mean size (0.15 eV without RPBE)", "signs": "differ, but only by RPBE's"}, "clean": {"rev-vdW-DF2": -0.54, "r²SCAN+rVV10": -0.44, "optB88-vdW": -0.68, "RPBE": -0.08}}, "rise_from_the_clean_face_eV": {"rev-vdW-DF2": 0.37, "r²SCAN+rVV10": 0.24, "optB88-vdW": 0.36, "RPBE": 0.35, "range": "0.13 eV, 39% of their mean size (0.13 eV without RPBE)", "signs": "agree"}, "in_rev-vdW-DF2": {"bonded": "N to 2 Si and 1 Ta", "bonded_on_the_clean_face": "N to 1 Si and 2 Ta", "bonds_to_the_slab_Å": {"N1–Si(l)": [1.73], "N1–Si(s)": [1.75], "N1–Ta(s)": [2.12]}, "bader_charge_e": -2.03, "work_function_eV": {"the_layer_alone": 4.83, "with_it": 4.78}, "wavenumbers_cm-1": "412 528 730", "structure_Å": "N1 0.00 0.00 0.87; Ta(s) 1.26 0.26 -0.81; Si(s) -1.05 -1.05 -0.06; Si(l) -0.79 1.48 1.29"}, "notes_on_the_results": {"doubts": ["N* moves an atom of the slab or the layer by 0.9 Å, so it doesn't simply lie on the face as that was cut.", "N* on the clean face moves an atom of the slab by 0.77 Å, so it doesn't simply lie on the face as that was cut."]}, "run_times": ["a search for a fragment's layers with the learned potential PET-MAD (120 atoms): 3,167 s on 16 vCPUs (AMD EPYC).", "anneals by molecular dynamics, and relaxations with a learned potential, and not DFT (99 atoms): 112 s on one shared H100.", "relaxations with a learned potential, and not DFT, 2 runs (99 to 100 atoms): 1 to 9 s each on one shared H100.", "rev-vdW-DF2 relaxation of a slab in our DFT code, 9 runs (99 to 100 atoms): 76 to 351 s each on 16 vCPUs (AMD EPYC, Intel Xeon).", "rev-vdW-DF2 single point on a slab in our DFT code, with a search for lower electronic states, 4 runs (99 to 100 atoms): 100 to 354 s each on 16 vCPUs (AMD EPYC, Intel Xeon).", "a search for a fragment's poses with the learned potential PET-MAD (100 atoms): 94 s on 16 vCPUs (Intel Xeon).", "r²SCAN+rVV10 single point on a slab in our DFT code, with a search for lower electronic states, 2 runs (99 to 100 atoms): 167 to 291 s each on 16 vCPUs (AMD EPYC, Intel Xeon).", "optB88-vdW single point on a slab in our DFT code, with a search for lower electronic states, 2 runs (99 to 100 atoms): 53 to 69 s each on 16 vCPUs (AMD EPYC).", "RPBE single point on a slab in our DFT code, with a search for lower electronic states, 2 runs (99 to 100 atoms): 55 to 153 s each on 16 vCPUs (AMD EPYC, Intel Xeon).", "rev-vdW-DF2 force constants of an adsorbate by finite differences in our DFT code (100 atoms): 149 s on 16 vCPUs (AMD EPYC)."]}